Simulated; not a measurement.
{"series": "HF splitting across Si–C in amorphous films", "what_changes": "the film", "about": "These values are gathered from the members' own records, and the series may have further members that aren't given here. A pair of members is compared in the methods that have both. The methods disagree on it if two put it in opposite orders, each by more than any stated margin, and it's otherwise too close to tell if one is within that margin. Signs are counted likewise. A percentage is null where the mean size is within the margin. Agreement between methods doesn't show that they're right.", "quantities": [{"quantity": "the lowest top over the free gas, in eV", "methods_and_checks": ["Plane-wave PAW DFT in VASP 6.6.1, at Γ, in periodic amorphous cells with no surface, which a learned potential quenched or annealed and DFT relaxed. The learned potential PET-MAD searched the bonds, and r²SCAN+rVV10 repeated a few. The other methods are single points at its structures. A molecule H–Y splits across a bond M–X, to give M–Y and X–H. It reacts, with no second one to help it, and energies have no zero-point term. A top is a path's highest saddle, and its barrier counts from the lowest minimum found before it, inside the film. A lowest value is among the few bonds that DFT repeated, and a typical one is a mean over about three near the potential's median. Energies over the free gas include the strain of making room in a cell of fixed volume, which a surface would spare, and which can outweigh the bonds' own energies in a dense film or for a large molecule. At a metal, Y usually ends among several cations, of which M is only one and needn't be the nearest, so a film's different bonds can give much the same products. In a silicate X may have no second Si, so that the reaction there cuts no bridge between two Si. These reactions missed our thin check against measurements: the lowest energies of reaction were about 1.1 eV (530%) too low, the measured ones lay between our lowest and typical ones, and one of three orders was wrong. In small molecules all four functionals put such tops about 0.2 eV (15%) under CCSD(T)'s, so their agreement doesn't bound the error. A typical value is also unsure by about 0.2 eV (11 to 27%), from the choice of bonds. In films with a metal, a harder search moved values by up to 0.4 eV (about half their size), and a large molecule's typical ones by far more."], "members": [{"member": "amorphous SiBCN with 8% H", "note": "Of the 7 bonds studied, the molecule splits at another bond first at 6. By the potential, the molecule splits at another bond first at 7 of 24 random bonds, so it may have easier ways to react. M and X stay bonded.", "r²SCAN+rVV10": -0.59, "r²SCAN": -0.44, "rev-vdW-DF2": -0.57, "PBE0-D3(BJ)": -0.4}, {"member": "amorphous SiOCN with 11% H", "r²SCAN+rVV10": 0.51, "r²SCAN": 0.66, "rev-vdW-DF2": 0.72, "PBE0-D3(BJ)": 0.63}, {"member": "amorphous silicon oxycarbide with 9% C and no H", "r²SCAN+rVV10": 0.72, "r²SCAN": 0.88, "rev-vdW-DF2": 0.82, "PBE0-D3(BJ)": 0.9}, {"member": "hydrogenated amorphous silicon carbide (SiC:H) with 42% H", "r²SCAN+rVV10": 0.51, "r²SCAN": 0.66, "rev-vdW-DF2": 0.54, "PBE0-D3(BJ)": 0.68}, {"member": "hydrogenated amorphous silicon carbonitride (SiCN:H) with 21% H", "r²SCAN+rVV10": 0.16, "r²SCAN": 0.34, "rev-vdW-DF2": 0.27, "PBE0-D3(BJ)": 0.3}, {"member": "hydrogenated amorphous silicon carbonitride (SiCN:H) with 39% H", "r²SCAN+rVV10": 0.18, "r²SCAN": 0.31, "rev-vdW-DF2": 0.23, "PBE0-D3(BJ)": 0.33}, {"member": "organosilicate glass (SiCOH) with CH₂ as a quarter of its bridges", "r²SCAN+rVV10": 1.06, "r²SCAN": 1.19, "rev-vdW-DF2": 1.13, "PBE0-D3(BJ)": 1.22}], "agreement": {"margin": 0.1, "all methods": {"on_each_member's_sign": {"agree": 7, "disagree": 0}, "on_each_pair's_order": {"agree": 18, "disagree": 0, "too_close_to_tell": 3}}, "r²SCAN against r²SCAN+rVV10": {"on_each_member's_sign": {"agree": 7, "disagree": 0}, "on_each_pair's_order": {"agree": 19, "disagree": 0, "too_close_to_tell": 2}, "mean_difference": 0.15, "mean_absolute_difference_as_percent_of_the_mean_size": 28.2, "mean_absolute_difference_in_changes_between_members_as_percent_of_their_mean_size": 3.3}, "rev-vdW-DF2 against r²SCAN+rVV10": {"on_each_member's_sign": {"agree": 7, "disagree": 0}, "on_each_pair's_order": {"agree": 18, "disagree": 0, "too_close_to_tell": 3}, "mean_difference": 0.0843, "mean_absolute_difference_as_percent_of_the_mean_size": 15.8, "mean_absolute_difference_in_changes_between_members_as_percent_of_their_mean_size": 12.2}, "PBE0-D3(BJ) against r²SCAN+rVV10": {"on_each_member's_sign": {"agree": 7, "disagree": 0}, "on_each_pair's_order": {"agree": 19, "disagree": 0, "too_close_to_tell": 2}, "mean_difference": 0.159, "mean_absolute_difference_as_percent_of_the_mean_size": 29.8, "mean_absolute_difference_in_changes_between_members_as_percent_of_their_mean_size": 4.8}}}, {"quantity": "the barrier at the bond with the lowest top, in eV", "methods_and_checks": ["Plane-wave PAW DFT in VASP 6.6.1, at Γ, in periodic amorphous cells with no surface, which a learned potential quenched or annealed and DFT relaxed. The learned potential PET-MAD searched the bonds, and r²SCAN+rVV10 repeated a few. The other methods are single points at its structures. A molecule H–Y splits across a bond M–X, to give M–Y and X–H. It reacts, with no second one to help it, and energies have no zero-point term. A top is a path's highest saddle, and its barrier counts from the lowest minimum found before it, inside the film. A lowest value is among the few bonds that DFT repeated, and a typical one is a mean over about three near the potential's median. Energies over the free gas include the strain of making room in a cell of fixed volume, which a surface would spare, and which can outweigh the bonds' own energies in a dense film or for a large molecule. At a metal, Y usually ends among several cations, of which M is only one and needn't be the nearest, so a film's different bonds can give much the same products. In a silicate X may have no second Si, so that the reaction there cuts no bridge between two Si. These reactions missed our thin check against measurements: the lowest energies of reaction were about 1.1 eV (530%) too low, the measured ones lay between our lowest and typical ones, and one of three orders was wrong. In small molecules all four functionals put such tops about 0.2 eV (15%) under CCSD(T)'s, so their agreement doesn't bound the error. A typical value is also unsure by about 0.2 eV (11 to 27%), from the choice of bonds. In films with a metal, a harder search moved values by up to 0.4 eV (about half their size), and a large molecule's typical ones by far more."], "members": [{"member": "amorphous SiBCN with 8% H", "note": "Of the 7 bonds studied, the molecule splits at another bond first at 6. By the potential, the molecule splits at another bond first at 7 of 24 random bonds, so it may have easier ways to react. M and X stay bonded.", "r²SCAN+rVV10": 0.19, "r²SCAN": 0.19, "rev-vdW-DF2": 0.13, "PBE0-D3(BJ)": 0.29}, {"member": "amorphous SiOCN with 11% H", "r²SCAN+rVV10": 1.29, "r²SCAN": 1.29, "rev-vdW-DF2": 1.44}, {"member": "amorphous silicon oxycarbide with 9% C and no H", "r²SCAN+rVV10": 1.29, "r²SCAN": 1.29, "rev-vdW-DF2": 1.31, "PBE0-D3(BJ)": 1.36}, {"member": "hydrogenated amorphous silicon carbide (SiC:H) with 42% H", "r²SCAN+rVV10": 0.94, "r²SCAN": 0.93, "rev-vdW-DF2": 0.89, "PBE0-D3(BJ)": 1.01}, {"member": "hydrogenated amorphous silicon carbonitride (SiCN:H) with 21% H", "r²SCAN+rVV10": 0.36, "r²SCAN": 0.35, "rev-vdW-DF2": 0.36, "PBE0-D3(BJ)": 0.39}, {"member": "hydrogenated amorphous silicon carbonitride (SiCN:H) with 39% H", "r²SCAN": 0.57, "rev-vdW-DF2": 0.55, "PBE0-D3(BJ)": 0.64}, {"member": "organosilicate glass (SiCOH) with CH₂ as a quarter of its bridges", "r²SCAN+rVV10": 1.6, "r²SCAN": 1.6, "rev-vdW-DF2": 1.59, "PBE0-D3(BJ)": 1.68}]}, {"quantity": "the lowest energy of reaction, in eV", "methods_and_checks": ["Plane-wave PAW DFT in VASP 6.6.1, at Γ, in periodic amorphous cells with no surface, which a learned potential quenched or annealed and DFT relaxed. The learned potential PET-MAD searched the bonds, and r²SCAN+rVV10 repeated a few. The other methods are single points at its structures. A molecule H–Y splits across a bond M–X, to give M–Y and X–H. It reacts, with no second one to help it, and energies have no zero-point term. A top is a path's highest saddle, and its barrier counts from the lowest minimum found before it, inside the film. A lowest value is among the few bonds that DFT repeated, and a typical one is a mean over about three near the potential's median. Energies over the free gas include the strain of making room in a cell of fixed volume, which a surface would spare, and which can outweigh the bonds' own energies in a dense film or for a large molecule. At a metal, Y usually ends among several cations, of which M is only one and needn't be the nearest, so a film's different bonds can give much the same products. In a silicate X may have no second Si, so that the reaction there cuts no bridge between two Si. These reactions missed our thin check against measurements: the lowest energies of reaction were about 1.1 eV (530%) too low, the measured ones lay between our lowest and typical ones, and one of three orders was wrong. In small molecules all four functionals put such tops about 0.2 eV (15%) under CCSD(T)'s, so their agreement doesn't bound the error. A typical value is also unsure by about 0.2 eV (11 to 27%), from the choice of bonds. In films with a metal, a harder search moved values by up to 0.4 eV (about half their size), and a large molecule's typical ones by far more."], "members": [{"member": "amorphous SiBCN with 8% H", "note": "M and X stay bonded.", "r²SCAN+rVV10": -3.54, "r²SCAN": -3.4, "rev-vdW-DF2": -3.35, "PBE0-D3(BJ)": -3.47}, {"member": "amorphous SiOCN with 11% H", "r²SCAN+rVV10": -3.55, "r²SCAN": -3.43, "rev-vdW-DF2": -2.94, "PBE0-D3(BJ)": -3.56}, {"member": "amorphous silicon oxycarbide with 9% C and no H", "r²SCAN+rVV10": -2.62, "r²SCAN": -2.48, "rev-vdW-DF2": -2.15, "PBE0-D3(BJ)": -2.43}, {"member": "hydrogenated amorphous silicon carbide (SiC:H) with 42% H", "r²SCAN+rVV10": -2.15, "r²SCAN": -2.03, "rev-vdW-DF2": -1.9, "PBE0-D3(BJ)": -1.96}, {"member": "hydrogenated amorphous silicon carbonitride (SiCN:H) with 21% H", "r²SCAN+rVV10": -2.38, "r²SCAN": -2.21, "rev-vdW-DF2": -2.1, "PBE0-D3(BJ)": -2.17}, {"member": "hydrogenated amorphous silicon carbonitride (SiCN:H) with 39% H", "r²SCAN+rVV10": -2.65, "r²SCAN": -2.54, "rev-vdW-DF2": -2.42, "PBE0-D3(BJ)": -2.48}, {"member": "organosilicate glass (SiCOH) with CH₂ as a quarter of its bridges", "r²SCAN+rVV10": -1.72, "r²SCAN": -1.62, "rev-vdW-DF2": -1.53, "PBE0-D3(BJ)": -1.61}], "agreement": {"margin": 0.1, "all methods": {"on_each_member's_sign": {"agree": 7, "disagree": 0}, "on_each_pair's_order": {"agree": 18, "disagree": 0, "too_close_to_tell": 3}}, "r²SCAN against r²SCAN+rVV10": {"on_each_member's_sign": {"agree": 7, "disagree": 0}, "on_each_pair's_order": {"agree": 19, "disagree": 0, "too_close_to_tell": 2}, "mean_difference": 0.129, "mean_absolute_difference_as_percent_of_the_mean_size": 4.8, "mean_absolute_difference_in_changes_between_members_as_percent_of_their_mean_size": 3.4}, "rev-vdW-DF2 against r²SCAN+rVV10": {"on_each_member's_sign": {"agree": 7, "disagree": 0}, "on_each_pair's_order": {"agree": 18, "disagree": 0, "too_close_to_tell": 3}, "mean_difference": 0.317, "mean_absolute_difference_as_percent_of_the_mean_size": 11.9, "mean_absolute_difference_in_changes_between_members_as_percent_of_their_mean_size": 21.9}, "PBE0-D3(BJ) against r²SCAN+rVV10": {"on_each_member's_sign": {"agree": 7, "disagree": 0}, "on_each_pair's_order": {"agree": 19, "disagree": 0, "too_close_to_tell": 2}, "mean_difference": 0.133, "mean_absolute_difference_as_percent_of_the_mean_size": 5.1, "mean_absolute_difference_in_changes_between_members_as_percent_of_their_mean_size": 11.5}}}, {"quantity": "a typical top over the free gas, in eV", "methods_and_checks": ["Plane-wave PAW DFT in VASP 6.6.1, at Γ, in periodic amorphous cells with no surface, which a learned potential quenched or annealed and DFT relaxed. The learned potential PET-MAD searched the bonds, and r²SCAN+rVV10 repeated a few. The other methods are single points at its structures. A molecule H–Y splits across a bond M–X, to give M–Y and X–H. It reacts, with no second one to help it, and energies have no zero-point term. A top is a path's highest saddle, and its barrier counts from the lowest minimum found before it, inside the film. A lowest value is among the few bonds that DFT repeated, and a typical one is a mean over about three near the potential's median. Energies over the free gas include the strain of making room in a cell of fixed volume, which a surface would spare, and which can outweigh the bonds' own energies in a dense film or for a large molecule. At a metal, Y usually ends among several cations, of which M is only one and needn't be the nearest, so a film's different bonds can give much the same products. In a silicate X may have no second Si, so that the reaction there cuts no bridge between two Si. These reactions missed our thin check against measurements: the lowest energies of reaction were about 1.1 eV (530%) too low, the measured ones lay between our lowest and typical ones, and one of three orders was wrong. In small molecules all four functionals put such tops about 0.2 eV (15%) under CCSD(T)'s, so their agreement doesn't bound the error. A typical value is also unsure by about 0.2 eV (11 to 27%), from the choice of bonds. In films with a metal, a harder search moved values by up to 0.4 eV (about half their size), and a large molecule's typical ones by far more."], "members": [{"member": "amorphous SiBCN with 8% H", "note": "Of the 3 typical bonds studied, the molecule splits at another bond first at 3."}, {"member": "amorphous SiOCN with 11% H", "note": "It's over 3 bonds.", "r²SCAN+rVV10": 1.43, "r²SCAN": 1.61, "rev-vdW-DF2": 1.48, "PBE0-D3(BJ)": 1.65}, {"member": "amorphous silicon oxycarbide with 9% C and no H", "note": "It's over 3 bonds.", "r²SCAN+rVV10": 1.95, "r²SCAN": 2.12, "rev-vdW-DF2": 2.07, "PBE0-D3(BJ)": 2.18}, {"member": "hydrogenated amorphous silicon carbide (SiC:H) with 42% H", "note": "It's over 3 bonds. A doubt at one of them: The path's stretches weren't all joined by saddles' own descents, so it may have a further hump. A doubt at one of them: The path's stretches weren't all joined by saddles' own descents, so it may have a further hump.", "r²SCAN+rVV10": 1.91, "r²SCAN": 2.07, "rev-vdW-DF2": 1.89, "PBE0-D3(BJ)": 2.08}, {"member": "hydrogenated amorphous silicon carbonitride (SiCN:H) with 21% H", "note": "It's over 3 bonds. The potential found a path of this reaction's own at only 10 of 24 random bonds.", "r²SCAN+rVV10": 0.98, "r²SCAN": 1.15, "rev-vdW-DF2": 1.05, "PBE0-D3(BJ)": 1.13}, {"member": "hydrogenated amorphous silicon carbonitride (SiCN:H) with 39% H", "note": "It's over 3 bonds.", "r²SCAN+rVV10": 1.68, "r²SCAN": 1.83, "rev-vdW-DF2": 1.66, "PBE0-D3(BJ)": 1.85}, {"member": "organosilicate glass (SiCOH) with CH₂ as a quarter of its bridges", "note": "It's over 3 bonds.", "r²SCAN+rVV10": 1.5, "r²SCAN": 1.64, "rev-vdW-DF2": 1.53, "PBE0-D3(BJ)": 1.68}], "agreement": {"margin": 0.1, "all methods": {"on_each_member's_sign": {"agree": 6, "disagree": 0}, "on_each_pair's_order": {"agree": 13, "disagree": 0, "too_close_to_tell": 2}}, "r²SCAN against r²SCAN+rVV10": {"on_each_member's_sign": {"agree": 6, "disagree": 0}, "on_each_pair's_order": {"agree": 13, "disagree": 0, "too_close_to_tell": 2}, "mean_difference": 0.162, "mean_absolute_difference_as_percent_of_the_mean_size": 10.3, "mean_absolute_difference_in_changes_between_members_as_percent_of_their_mean_size": 4.2}, "rev-vdW-DF2 against r²SCAN+rVV10": {"on_each_member's_sign": {"agree": 6, "disagree": 0}, "on_each_pair's_order": {"agree": 13, "disagree": 0, "too_close_to_tell": 2}, "mean_difference": 0.0383, "mean_absolute_difference_as_percent_of_the_mean_size": 3.3, "mean_absolute_difference_in_changes_between_members_as_percent_of_their_mean_size": 15.3}, "PBE0-D3(BJ) against r²SCAN+rVV10": {"on_each_member's_sign": {"agree": 6, "disagree": 0}, "on_each_pair's_order": {"agree": 13, "disagree": 0, "too_close_to_tell": 2}, "mean_difference": 0.187, "mean_absolute_difference_as_percent_of_the_mean_size": 11.9, "mean_absolute_difference_in_changes_between_members_as_percent_of_their_mean_size": 8.7}}}, {"quantity": "a typical barrier, in eV"}, {"quantity": "a typical energy of reaction, in eV", "methods_and_checks": ["Plane-wave PAW DFT in VASP 6.6.1, at Γ, in periodic amorphous cells with no surface, which a learned potential quenched or annealed and DFT relaxed. The learned potential PET-MAD searched the bonds, and r²SCAN+rVV10 repeated a few. The other methods are single points at its structures. A molecule H–Y splits across a bond M–X, to give M–Y and X–H. It reacts, with no second one to help it, and energies have no zero-point term. A top is a path's highest saddle, and its barrier counts from the lowest minimum found before it, inside the film. A lowest value is among the few bonds that DFT repeated, and a typical one is a mean over about three near the potential's median. Energies over the free gas include the strain of making room in a cell of fixed volume, which a surface would spare, and which can outweigh the bonds' own energies in a dense film or for a large molecule. At a metal, Y usually ends among several cations, of which M is only one and needn't be the nearest, so a film's different bonds can give much the same products. In a silicate X may have no second Si, so that the reaction there cuts no bridge between two Si. These reactions missed our thin check against measurements: the lowest energies of reaction were about 1.1 eV (530%) too low, the measured ones lay between our lowest and typical ones, and one of three orders was wrong. In small molecules all four functionals put such tops about 0.2 eV (15%) under CCSD(T)'s, so their agreement doesn't bound the error. A typical value is also unsure by about 0.2 eV (11 to 27%), from the choice of bonds. In films with a metal, a harder search moved values by up to 0.4 eV (about half their size), and a large molecule's typical ones by far more."], "members": [{"member": "amorphous SiBCN with 8% H", "note": "It's over 3 bonds. The potential found a path of this reaction's own at only 1 of 24 random bonds.", "r²SCAN+rVV10": -0.19, "r²SCAN": -0.02, "rev-vdW-DF2": -0.08, "PBE0-D3(BJ)": -0.09}, {"member": "amorphous SiOCN with 11% H", "note": "It's over 3 bonds.", "r²SCAN+rVV10": -0.66, "r²SCAN": -0.49, "rev-vdW-DF2": -0.45, "PBE0-D3(BJ)": -0.47}, {"member": "amorphous silicon oxycarbide with 9% C and no H", "note": "It's over 3 bonds.", "r²SCAN+rVV10": -0.21, "r²SCAN": -0.04, "rev-vdW-DF2": 0.05, "PBE0-D3(BJ)": 0.0}, {"member": "hydrogenated amorphous silicon carbide (SiC:H) with 42% H", "note": "It's over 3 bonds.", "r²SCAN+rVV10": -0.3, "r²SCAN": -0.15, "rev-vdW-DF2": -0.11, "PBE0-D3(BJ)": -0.12}, {"member": "hydrogenated amorphous silicon carbonitride (SiCN:H) with 21% H", "note": "It's over 3 bonds. The potential found a path of this reaction's own at only 10 of 24 random bonds.", "r²SCAN+rVV10": 0.06, "r²SCAN": 0.22, "rev-vdW-DF2": 0.29, "PBE0-D3(BJ)": 0.16}, {"member": "hydrogenated amorphous silicon carbonitride (SiCN:H) with 39% H", "note": "It's over 3 bonds.", "r²SCAN+rVV10": -0.33, "r²SCAN": -0.19, "rev-vdW-DF2": -0.16, "PBE0-D3(BJ)": -0.2}, {"member": "organosilicate glass (SiCOH) with CH₂ as a quarter of its bridges", "note": "It's over 3 bonds.", "r²SCAN+rVV10": -0.76, "r²SCAN": -0.61, "rev-vdW-DF2": -0.62}]}]}